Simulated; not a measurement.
{"formula": "SiS2", "space_group": "I-42d", "property": "point defect", "of": {"defect": "S vacancy"}, "method": {"name": "HSE06 supercell at one k-point, with the atoms held where r²SCAN left them after a search in PBEsol, and corrected for its size", "program": "VASP 6.6.1, with our DFT code for the band gap and the permittivities, and pydefect 0.10.1 for the correction", "known_error": "Seven anion vacancies' levels were 0.5 eV from measured ones on average."}, "notes": ["Charges from +2 to −2 were calculated, in a supercell of 48 atoms whose images lie 11.1 Å apart. There, at one mean-value k-point, away from Γ, VASP relaxed 14 defect structures with PBEsol, and then, with r²SCAN, the best at each charge that the defect held. A relaxation stops, often at its first step in the second functional, once it is predicted to gain under 4 meV more in the first or 8 meV in the second, and that gain is counted. One that runs out of steps may have up to 50 meV left. The size correction (after Kumagai and Oba) uses a static permittivity of 6.7 to 7.7 by axis.", "Only the nearest neighbours are listed, so longer bonds may be left out.", "The remaining notes are on the crystal's structure and ground state.", "The measured crystal that matches it was made under high pressure, and may be only metastable at normal pressure.", "A real form can lie above another if it is made at high pressure or temperature. DFT can also misrank two forms, as r²SCAN puts rutile above anatase, and hcp Co above bcc.", "The gap in r²SCAN is typically 20 to 30% too narrow, by our tests."], "caution": "Some of these results are doubtful; see the notes after them.", "structure": {"cell": {"a": 5.553, "c": 8.7}, "sites": [["Si", "4a", 0, 0, 0], ["S", "8d", 0.2177, 0.25, 0.125]], "relaxed_in": "r²SCAN", "starting_structure": "a measured one from the Crystallography Open Database"}, "values": {"host_band_gap_eV": 4.2, "stable_charges": [2, 0, -1, -2], "transition_levels": [{"charges": "+2/0", "above_valence_band_eV": 1.2, "below_conduction_band_eV": 3.01}, {"charges": "0/-1", "above_valence_band_eV": 3.45, "below_conduction_band_eV": 0.75}, {"charges": "-1/-2", "above_valence_band_eV": 3.68, "below_conduction_band_eV": 0.52}]}, "ground_state": {"method": "r²SCAN", "program": "our DFT code", "energy_above_hull_meV_per_atom": 22, "magnetic_order": "none"}, "notes_on_the_results": {"notes": ["VASP then ran HSE06 on five of the defect's structures and on the perfect cell, with the atoms held. Those are the states that were stable in r²SCAN or might become so, and the hybrid hasn't tested any other charge. The valence-band top is the perfect cell's highest level, moved by r²SCAN's step from its k-point to the true top, and the gap of 4.2 eV is HSE06's by our DFT code.", "As the Fermi level rises through the gap, the defect's charge goes from +2 to 0, then −1, then −2. (+2/0) lies 1.20 eV above the valence-band top and 3.01 eV below the conduction-band bottom. It takes more than one electron at once (negative U), and there the charge +1 lies 0.80 eV higher. (0/−1) lies 3.45 eV above the valence-band top and 0.75 eV below the conduction-band bottom. (−1/−2) lies 3.68 eV above the valence-band top and 0.52 eV below the conduction-band bottom.", "Counting from the valence-band top, the study from r²SCAN's energies, in the same gap, has (+2/0) at 1.16 eV; (0/−1) at 3.37 eV; (−1/−2) at 3.75 eV.", "At a charge of +2, one Si atom nearby moves 1.3 Å away from the site, and then has 4 S at 2.10 to 2.42 Å, while one other Si atom moves 1.3 Å away from the site. At a charge of 0, its 2 nearest Si (at first 2.14 Å away) move about 0.3 Å inwards. At a charge of −1, with one unpaired electron and 68% of the atoms' spin on two Si and one S, its 2 nearest Si (at first 2.14 Å away) move about 0.25 Å inwards. At a charge of −2, its 2 nearest Si (at first 2.14 Å away) move about 0.25 Å inwards.", "The charge −1 is stable by only 0.11 eV, which is within this method's error, so it may not be stable at all. HSE06 often makes so wide a gap too narrow, by a few tenths of an eV or, in the widest, by over 2 eV, so levels may lie further from one edge or both than is given, and one just inside the true gap may be missed.", "The remaining notes are on the crystal's structure and ground state.", "The crystal lies 22 meV per atom above another structure of this formula, one built by analogy with a form of GeS₂, in space group P2_1/c, whose strongest bonds, judged by their lengths, form layers."]}, "run_times": {"this_property": ["Our DFT code, r²SCAN single point (6 atoms, 75 k-points): 5 s on 4 vCPUs (AMD EPYC).", "Our DFT code, HSE06 single point with band energies (6 atoms, 75 k-points, bands at 2 k-points): 17 s on 16 vCPUs (AMD EPYC).", "Our DFT code, r²SCAN single point with band energies (6 atoms, 128 k-points, bands at 4 k-points): 5 s on 4 vCPUs (AMD EPYC).", "Our DFT code, r²SCAN DFPT Γ-point phonons, permittivity and Born charges with their ground state (6 atoms, 75 k-points, further k-points of its own for the field's response): 19 s on 4 vCPUs (AMD EPYC).", "pydefect, finite-size charge corrections, 18 runs: 2 to 3 s each on 4 vCPUs, summing to 48 s.", "Its runs, timed or not, include those on the perfect crystal, and the semilocal search for the defect's structures."]}}